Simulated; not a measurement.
{"formula": "HgO", "space_group": "P3_221", "property": "piezoelectric response", "method": {"name": "r²SCAN+rVV10, from the Berry phases and stresses of strained cells, the Born charges and the vibrations at Γ, at 0 K, with the response to a field in r²SCAN", "program": "dft", "known_error": "In our tests of r²SCAN on three crystals like wurtzite, d₃₃ was 2 to 20% from the measured one, and a soft crystal's coefficients, or those whose electrons' and atoms' parts largely cancel, can be much further off."}, "notes": ["The coefficients are the independent ones of one domain, in Voigt's notation, with x along a and y in the plane of a and b. e is for a held strain, and d for a free crystal.", "The values leave out spin–orbit coupling.", "The remaining notes are on the crystal's structure and ground state.", "The gap in r²SCAN+rVV10 is typically 20 to 30% too narrow, by our tests."], "caution": "Some of these results are doubtful; see the notes after them.", "structure": {"cell": {"a": 3.567, "c": 8.732}, "sites": [["Hg", "3a", 0.2426, 0, "2/3"], ["O", "3b", 0.537, 0, "1/6"]], "relaxed_in": "r²SCAN+rVV10", "starting_structure": "a calculated one from the Materials Project"}, "values": {"largest_longitudinal_e_C_per_m2": 0.02, "largest_longitudinal_d_pC_per_N": 0.3, "largest_shear_d_pC_per_N": 1.0, "size_of_hydrostatic_d_pC_per_N": 0.0, "largest_longitudinal_g_mV_m_per_N": 3.5, "largest_thickness_coupling_k2_percent": 0.0, "largest_shear_thickness_coupling_k2_percent": 0.0, "largest_clamped_film_e31f_C_per_m2": 0.03, "largest_harvesting_figure_GPa": 0.0, "e_C_per_m2": {"e11": -0.02, "e14": -0.02}, "d_pC_per_N": {"d11": -0.3, "d14": -0.9}, "elastic_constants_GPa": {"C11": 67.1, "C12": 31.1, "C13": 36.5, "C33": 76.9, "C44": 16.1, "C14": 5.7}}, "ground_state": {"method": "r²SCAN+rVV10", "program": "dft", "energy_above_hull_meV_per_atom": 0, "magnetic_order": "none"}, "notes_on_the_results": {"notes": ["The longitudinal e is largest in size along a, at −0.02 C/m². Of that, +0.02 comes from the electrons with the atoms held, and −0.04 from the atoms' shifts.", "A plate's most nearly longitudinal thickness vibration has a coupling k² of under 0.1%, however the plate is cut. A shear thickness vibration's k² is under 0.1% in any cut.", "In a film that its substrate holds in the plane, the transverse coefficient e₃₁,f, which is the charge on its faces for a stretch in the plane, is up to 0.03 C/m² in size, with the film's normal along a. The harvesting figure e₃₁,f²/ε is under 0.1 GPa.", "In size, the largest longitudinal d is 0.3 pC/N, along a. The largest voltage coefficient g of a plate with electrodes on its faces, which is d over the free crystal's permittivity, both along its normal, is 3.5 mV m/N, along a. The largest shear coefficient of any cut is 1.0 pC/N in size, with the field along (x, y, z) = (0.00, −0.95, 0.30), and the shear in the plane normal to the field. The crystal isn't polar, so an equal pressure on all sides gives no polarisation.", "No total e here reaches 0.1 C/m², and two programs' values can differ by 0.02 C/m², so e and the figures that follow from it are rough."]}, "run_times": {"this_property": ["r²SCAN+rVV10 finite-difference Γ-point phonons with their ground state (6 atoms, 144 k-points): 1.8 min on 16 vCPUs (Intel Xeon).", "r²SCAN DFPT permittivity and Born charges with their ground state (6 atoms, 144 k-points, 192-point k-mesh for the field's response in a reduced basis): 71 s on 4 vCPUs (AMD EPYC).", "r²SCAN+rVV10 single point with Berry-phase polarisation, 5 runs (6 atoms, 324 k-points): 32 to 60 s each on 4 vCPUs, summing to 3.9 min.", "Together these used 49 vCPU-minutes."]}}